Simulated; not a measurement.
{"formula": "BaGe(BO3)2", "space_group": "R-3", "property": "phonon spectrum", "method": {"name": "harmonic phonons by finite displacements in r²SCAN", "program": "The DFT code for the forces and phonopy 4.13 for the interpolation, with our own scripts for the force constants and sums", "known_error": "In our tests of r²SCAN on insulators without moments, the highest optical frequency at Γ, without any longitudinal shift, was typically 1.3% from the measured one (91 crystals) and the entropy at 298 K 1.2% (62), with nine in ten within about 6 and 4%, but one soft polar mode was 30% too low."}, "notes": ["The force constants are from frozen waves at 8 distinct wavevectors, on a superlattice that is at least 16 Å across.", "The LO–TO splitting is from Born charges and ε∞ found by perturbation theory with r²SCAN.", "The optical frequencies at Γ are without the shift of the longitudinal modes.", "The sums over the modes are given whether or not the crystal survives to each temperature, and leave out anharmonicity and thermal expansion.", "An instability between the calculated wavevectors could be missed, as could a weak one to a uniform strain.", "The Debye temperature is that of a Debye spectrum with the same mean frequency, and can lie far from the usual one, which rests on the sound waves.", "The dispersion's lines are in the reciprocal axes of the conventional cell, and run from Γ up to the wave that doubles the primitive cell. A point with * is interpolated, which is least sure for the lowest branches, and can make a real mode imaginary. At ζ = 0 the longitudinal modes have their shift for that direction.", "Wavevectors q are in the reciprocal axes of the conventional cell.", "The remaining notes are on the crystal's structure and ground state.", "The gap in r²SCAN is typically 20 to 30% too narrow, by our tests."], "values": {"has_imaginary_modes": false, "highest_frequency_cm-1": 1390, "optical_frequencies_at_gamma_cm-1": [105, 105, 123, 169, 169, 236, 281, 281, 296, 383, 389, 389, 393, 393, 436, 638, 638, 652, 652, 749, 763, 998, 1007, 1223, 1223, 1239, 1239], "highest_longitudinal_frequency_at_gamma_cm-1": 1390, "frequencies_at_zone_boundary_cm-1": {"q = (0, 0, 3/2)": [68, 68, 76, 76, 125, 133, 162, 162, 233, 286, 286, 295, 378, 378, 400, 400, 438, 438, 635, 635, 656, 656, 766, 800, 1000, 1007, 1217, 1217, 1246, 1246], "q = (0, 1/2, 1)": [70, 76, 95, 108, 157, 172, 227, 247, 262, 274, 294, 316, 368, 383, 400, 434, 439, 448, 611, 632, 646, 660, 754, 755, 976, 986, 1214, 1258, 1271, 1379], "q = (1/2, 0, 1/2)": [71, 90, 96, 102, 168, 168, 222, 249, 261, 281, 290, 324, 362, 364, 402, 439, 439, 445, 608, 634, 649, 665, 752, 754, 977, 985, 1214, 1264, 1280, 1374]}, "dispersion_cm-1": {"(ζ, 0, 0)": {"ζ = 0": [0, 0, 0, 105, 123, 123, 169, 169, 236, 281, 296, 304, 383, 389, 393, 393, 436, 482, 638, 638, 652, 657, 749, 763, 998, 1007, 1223, 1223, 1239, 1390], "ζ = 3/4": [64, 75, 91, 108, 136, 162, 181, 212, 243, 286, 293, 317, 373, 376, 395, 421, 428, 457, 624, 641, 646, 658, 757, 768, 988, 994, 1216, 1253, 1256, 1333], "ζ = 3/2": [70, 76, 95, 108, 157, 172, 227, 247, 262, 274, 294, 316, 368, 383, 400, 434, 439, 448, 611, 632, 646, 660, 754, 755, 976, 986, 1214, 1258, 1271, 1379]}, "(ζ, ζ, 0)": {"ζ = 0": [0, 0, 0, 105, 123, 123, 169, 169, 236, 281, 296, 304, 383, 389, 393, 393, 436, 482, 638, 638, 652, 657, 749, 763, 998, 1007, 1223, 1223, 1239, 1390], "ζ = 1/3*": [79, 88, 100, 124, 189, 191, 243, 247, 273, 279, 281, 308, 374, 376, 382, 433, 436, 443, 618, 636, 641, 655, 752, 753, 979, 979, 1239, 1254, 1265, 1381], "ζ = 1/2": [70, 76, 95, 108, 157, 172, 227, 247, 262, 274, 294, 316, 368, 383, 400, 434, 439, 448, 611, 632, 646, 660, 754, 755, 976, 986, 1214, 1258, 1271, 1379]}, "(0, 0, ζ)": {"ζ = 0": [0, 0, 0, 105, 105, 169, 169, 177, 236, 281, 281, 296, 389, 389, 393, 393, 436, 442, 638, 638, 652, 652, 763, 802, 1001, 1007, 1223, 1223, 1239, 1239], "ζ = 3/4*": [40, 40, 70, 98, 98, 165, 165, 166, 234, 284, 284, 295, 381, 381, 399, 399, 436, 441, 636, 636, 654, 654, 764, 801, 1001, 1007, 1220, 1220, 1243, 1243], "ζ = 3/2": [68, 68, 76, 76, 125, 133, 162, 162, 233, 286, 286, 295, 378, 378, 400, 400, 438, 438, 635, 635, 656, 656, 766, 800, 1000, 1007, 1217, 1217, 1246, 1246]}}, "density_of_states": {"bin_width_cm-1": 100, "percent_of_modes": [10, 12, 14, 12, 12, 0, 13, 7, 0, 6, 0, 0, 10, 3]}, "mean_frequency_cm-1": 528, "mean_frequency_by_element_cm-1": {"Ba": 98, "Ge": 280, "B": 903, "O": 516}, "debye_temperature_of_the_mean_frequency_K": 1013, "widest_gap_cm-1": 206, "branch_groups": [{"branches": 12, "range_cm-1": [0, 327], "kinetic_energy_percent": {"O": 53, "Ba": 25, "Ge": 17}}, {"branches": 6, "range_cm-1": [354, 482], "kinetic_energy_percent": {"O": 74, "Ge": 13, "B": 12}}, {"branches": 4, "range_cm-1": [608, 665], "kinetic_energy_percent": {"O": 87, "B": 10}}, {"branches": 2, "range_cm-1": [749, 802], "kinetic_energy_percent": {"B": 70, "O": 30}}, {"branches": 2, "range_cm-1": [976, 1007], "kinetic_energy_percent": {"O": 99}}, {"branches": 4, "range_cm-1": [1213, 1390], "kinetic_energy_percent": {"B": 72, "O": 28}}], "zero_point_energy_meV_per_atom": 98.2, "vibrational_free_energy_meV_per_atom": {"50 K": 98, "100 K": 97, "200 K": 89, "298 K": 75, "600 K": 4, "1000 K": -142}, "vibrational_entropy_J_per_K_mol_atoms": {"50 K": 1.3, "100 K": 4.2, "200 K": 10.5, "298 K": 16.0, "600 K": 29.0, "1000 K": 40.4}, "isochoric_heat_capacity_J_per_K_mol_atoms": {"50 K": 2.6, "100 K": 6.3, "200 K": 12.0, "298 K": 15.7, "600 K": 21.1, "1000 K": 23.3}, "isochoric_specific_heat_at_298_K_J_per_g_K": 0.478, "mean_on_site_force_constant_N_per_m": {"Ba": 99, "Ge": 430, "B": 616, "O": 346}, "rms_displacement_along_one_axis_at_298_K_Å": {"Ba": 0.089, "Ge": 0.066, "B": 0.073, "O": 0.088}, "rms_displacement_along_one_axis_at_0_K_Å": {"Ba": 0.038, "Ge": 0.034, "B": 0.051, "O": 0.056}, "rms_displacement_by_axis_at_298_K_Å": {"Ba": {"c": 0.083, "perpendicular to c": 0.092}, "Ge": {"c": 0.079, "perpendicular to c": 0.057}, "B": {"c": 0.083, "perpendicular to c": 0.067}, "O": {"c": 0.105, "perpendicular to c": 0.079}}}, "structure": {"cell": {"a": 4.852, "c": 17.273}, "sites": [["Ba", "3a", 0, 0, 0], ["Ge", "3b", 0, 0, 0.5], ["B", "6c", 0, 0, 0.2253], ["O", "18f", 0.0193, 0.4318, 0.8974]], "relaxed_in": "r²SCAN", "starting_structure": "a calculated one from the Open Quantum Materials Database"}, "ground_state": {"method": "r²SCAN", "program": "dft", "energy_above_hull_meV_per_atom": 30, "magnetic_order": "none"}, "notes_on_the_results": {"notes": ["The zone's boundary is listed only where a wave doubles the cell. The softest mode there has 89% of its kinetic energy on Ba, and moves the atoms mostly perpendicular to c. Ba moves furthest."]}, "run_times": {"this_property": ["r²SCAN single point, 51 runs: from 8 s (10 atoms, 128 k-points) to 23 s (20 atoms, 64 k-points) on 4 vCPUs (AMD EPYC), summing to 16 min.", "r²SCAN single point, 60 runs (40 atoms, 32 k-points): 12 to 23 s each on 16 vCPUs (AMD EPYC), summing to 16 min.", "r²SCAN DFPT permittivity and Born charges with their ground state (10 atoms, 81 k-points, further k-points of its own for the field's response): 11 s on 16 vCPUs (AMD EPYC).", "phonopy, phonon spectrum and thermal properties from given force constants (10 atoms): 4 s on 4 vCPUs (Intel Xeon).", "phonopy, phonon density of states from given force constants (10 atoms): 3 s on 4 vCPUs (Intel Xeon).", "phonopy, phonon dispersion from given force constants (10 atoms): 1 s on 4 vCPUs (Intel Xeon).", "Together these used 5.4 vCPU-hours."]}}